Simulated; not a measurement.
{"formula": "Nb6VMo", "space_group": "I4/mmm", "property": "Bader charges", "method": {"name": "r²SCAN, with Bader's analysis of the density", "program": "our DFT code", "known_error": "In our tests on over 100 crystals, our DFT code's and VASP's mean charges of an element differed by 0.01 e in the median, and by about 0.3 e at most, in perchlorates, where our DFT code's match a calculation with all the electrons."}, "notes": ["Sites are numbered by element in the order of the structure's list, and are given only where an element's atoms differ by 0.05 e or more.", "A Bader charge is not an oxidation state: in a salt it's usually smaller, and in an alloy it also counts how the atoms share the space.", "Our own script averages the atoms' charges, and gives any maximum of the density on a bond between two like atoms of a non-metal or metalloid to those atoms.", "Electrons between the atoms, as in an electride, count as an atom's unless the density has a maximum there.", "The remaining notes are on the crystal's structure and ground state.", "r²SCAN can give a metal moments that are too large, or that the real one lacks, and can choose the wrong order."], "caution": "The crystal's structure or ground state is in some doubt; see the notes after the results.", "structure": {"cell": {"a": 4.595, "c": 13.053}, "sites": [["Nb", "4e", 0, 0, 0.248], ["Nb", "8g", 0, 0.5, 0.1211], ["V", "2a", 0, 0, 0], ["Mo", "2b", 0, 0, 0.5]], "relaxed_in": "r²SCAN", "starting_structure": "a calculated one from the Alexandria database"}, "values": {"mean_charges_e": {"Nb": 0.09, "V": 0.31, "Mo": -0.85}, "charges_of_unlike_sites_e": {"Nb1": -0.02, "Nb2": 0.14}, "mean_basin_volumes_Å3": {"Nb": 17.4, "V": 13.3, "Mo": 19.8}}, "ground_state": {"method": "r²SCAN", "program": "our DFT code", "energy_above_hull_meV_per_atom": 28, "magnetic_order": "ferromagnetic", "kind_of_order_is_decided_in_this_method": false}, "notes_on_the_results": {"notes": ["The remaining notes are on the crystal's structure and ground state.", "The magnetic order is undecided, since the lowest states are too close to rank with confidence."]}, "run_times": {"this_property": ["Our DFT code, r²SCAN single point with Bader charges (8 atoms, 800 k-points, spin-polarised): 1.8 min on 4 vCPUs (Intel Xeon)."]}}